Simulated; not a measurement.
{"formula": "Na3Ca2RuO6", "space_group": "C2/m", "property": "magnetic ordering temperature, exchange couplings and magnons", "method": {"name": "r²SCAN fit to collinear orders' energies, with a classical Monte Carlo", "program": "The DFT code and UppASD 6.0.2", "known_error": "On insulators in our tests, it came within a quarter of the measured ordering temperature for 8 of 17, and was mostly too high."}, "notes": ["The couplings are from the energies of collinear orders, with the relaxed crystal held. 10 runs were made, in cells of up to 24 atoms. The k-meshes have 30 to 32 points.", "They are fitted to E = −Σ J e·e over pairs of unit vectors, so a positive J favours parallel spins. There are 5 couplings, out to 7.4 Å, which take in those of longer bonds. They have as many terms as there are energies, so nothing tests the fit.", "The magnons are from linear spin-wave theory without anisotropy.", "The Curie–Weiss temperature is much rougher than an ordering temperature, and can have the wrong sign where couplings compete.", "A coupling's neighbours are the number of such pairs that an atom of its first site has, on average.", "With the same couplings, quantum spins S would have mean-field and Curie–Weiss temperatures (S + 1)/S times as large as these classical ones.", "The remaining notes are on the crystal's structure and ground state.", "r²SCAN can choose the wrong magnetic order, or give one to a crystal that really has none."], "caution": "The crystal's structure or ground state is in some doubt; see the notes after the results.", "structure": {"cell": {"a": 5.664, "b": 9.817, "c": 5.734, "beta": 109.45}, "sites": [["Na", "2a", 0, 0, 0], ["Na", "4g", 0, 0.3407, 0], ["Ca", "4h", 0, 0.1672, 0.5], ["Ru", "2d", 0, 0.5, 0.5], ["O", "4i", 0.279, 0, 0.7058], ["O", "8j", 0.2156, 0.3551, 0.7132]], "relaxed_in": "r²SCAN", "starting_structure": "a calculated one from the Alexandria database"}, "values": {"neel_temperature_K": 15, "mean_field_temperature_K": 22, "curie_weiss_temperature_K": -31, "model_keeps_the_order": true, "magnon_bandwidth_meV": 4.7, "fastest_magnon_speed_km_per_s": 3.1, "slowest_magnon_speed_km_per_s": 0.89, "mean_spins_with_what_they_induce_μB": {"Ru": 3.0}, "chief_couplings": [{"pair": "Ru–Ru", "distance_Å": 5.67, "neighbours": 2, "spins": "parallel", "J_meV": -0.64}, {"pair": "Ru–Ru", "distance_Å": 5.67, "neighbours": 4, "spins": "opposed", "J_meV": -0.58}, {"pair": "Ru–Ru", "distance_Å": 5.73, "neighbours": 2, "spins": "opposed", "J_meV": -1.46}, {"pair": "Ru–Ru", "distance_Å": 6.58, "neighbours": 2, "spins": "opposed", "J_meV": -0.81}, {"pair": "Ru–Ru", "distance_Å": 7.36, "neighbours": 4, "spins": "parallel", "J_meV": 0.02}]}, "ground_state": {"method": "r²SCAN", "program": "dft", "energy_above_hull_meV_per_atom": 0, "magnetic_order": "antiferromagnetic"}, "notes_on_the_results": {"notes": ["All of one atom's couplings add up to: Ru +5.67 meV. In such a sum each counts as positive where it favours this order. In the model, parallel spins lie 6.9 meV per spin above this order, with the structure held.", "In the model this order is stable against every small turn, so no spiral, canting or other order lies lower.", "The remaining notes are on the crystal's structure and ground state.", "Without a U, the gap in r²SCAN of a compound with moments on an open d shell can be several times too narrow.", "The ground state leaves out spin–orbit coupling, which is strong on Ru, and can change or remove the moments, and with them the order and any gap."]}, "run_times": {"this_property": ["r²SCAN single point, 6 runs (24 atoms, spin-polarised): from 17 s (30 k-points) to 32 s (32 k-points) on 4 vCPUs (Intel Xeon), summing to 2.8 min.", "r²SCAN single point, 4 runs (24 atoms, 32 k-points, spin-polarised): 6 to 10 s each on 16 vCPUs, summing to 32 s.", "UppASD, classical Heisenberg Monte Carlo temperature scan with the model's ground state and spin waves (2 spins and 14 couplings per cell, supercells of some thousands of spins): 15 s on 16 vCPUs (Intel Xeon).", "Together these used 24 vCPU-minutes."]}}